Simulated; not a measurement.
{"series": "Ions by the loss of X from Zn(SMe)X, in the gas", "what_changes": "the ligand X", "about": "These values are gathered from the members' own records, and the series may have further members that aren't given here. A pair of members is compared in the methods that have both. The methods disagree on it if two put it in opposite orders, each by more than any stated margin, and it's otherwise too close to tell if one is within that margin. Signs are counted likewise. A percentage is null where the mean size is within the margin. Agreement between methods doesn't show that they're right.", "quantities": [{"quantity": "the threshold at 0 K of dissociative attachment, with the electron on what is lost, in eV", "methods_and_checks": ["A threshold is the least energy that an electron has to bring for the parts at rest, with no barrier or resonance calculated, and a negative one means that the step gives out energy. Single points in PySCF, in a triple-zeta basis with diffuse functions (quadruple zeta for CCSD(T)), on ωB97X-D3(BJ) structures, with a shared spin–orbit shift and, unless the value is vertical, zero-point energy. A member may never have been made. Each ion has the lowest form that any start reached. Other isomers weren't searched for, and may lie lower. Thresholds of attachment aren't checked against measurements."], "members": [{"member": "e⁻ + ZnH(SMe) → Zn(SMe) + H⁻ (X = H)", "ωB97M-V": 2.58, "PBE0-D3(BJ)": 2.57, "r²SCAN-D4": 2.56, "B2GP-PLYP-D3(BJ)": 2.7, "CCSD(T)": 2.62}, {"member": "e⁻ + ZnMe(SMe) → Zn(SMe) + CH3⁻ (X = Me)", "ωB97M-V": 3.08, "PBE0-D3(BJ)": 3.06, "r²SCAN-D4": 3.02, "B2GP-PLYP-D3(BJ)": 3.07, "CCSD(T)": 3.14}, {"member": "e⁻ + ZnEt(SMe) → Zn(SMe) + C2H5⁻ (X = Et)", "ωB97M-V": 3.08, "PBE0-D3(BJ)": 3.08, "r²SCAN-D4": 3.04, "B2GP-PLYP-D3(BJ)": 3.11, "CCSD(T)": 3.2}, {"member": "e⁻ + Zn(SMe)2 → Zn(SMe) + SMe⁻ (X = SMe, methanethiolato)", "ωB97M-V": 1.49, "PBE0-D3(BJ)": 1.51, "r²SCAN-D4": 1.5, "B2GP-PLYP-D3(BJ)": 1.52, "CCSD(T)": 1.58}], "agreement": {"margin": 0.05, "all methods": {"on_each_member's_sign": {"agree": 4, "disagree": 0}, "on_each_pair's_order": {"agree": 5, "disagree": 0, "too_close_to_tell": 1}}, "PBE0-D3(BJ) against ωB97M-V": {"on_each_member's_sign": {"agree": 4, "disagree": 0}, "on_each_pair's_order": {"agree": 5, "disagree": 0, "too_close_to_tell": 1}, "mean_difference": -0.0025, "mean_absolute_difference_as_percent_of_the_mean_size": 0.5, "mean_absolute_difference_in_changes_between_members_as_percent_of_their_mean_size": 2.5}, "r²SCAN-D4 against ωB97M-V": {"on_each_member's_sign": {"agree": 4, "disagree": 0}, "on_each_pair's_order": {"agree": 5, "disagree": 0, "too_close_to_tell": 1}, "mean_difference": -0.0275, "mean_absolute_difference_as_percent_of_the_mean_size": 1.3, "mean_absolute_difference_in_changes_between_members_as_percent_of_their_mean_size": 4.4}, "B2GP-PLYP-D3(BJ) against ωB97M-V": {"on_each_member's_sign": {"agree": 4, "disagree": 0}, "on_each_pair's_order": {"agree": 5, "disagree": 0, "too_close_to_tell": 1}, "mean_difference": 0.0425, "mean_absolute_difference_as_percent_of_the_mean_size": 1.9, "mean_absolute_difference_in_changes_between_members_as_percent_of_their_mean_size": 7.4}, "CCSD(T) against ωB97M-V": {"on_each_member's_sign": {"agree": 4, "disagree": 0}, "on_each_pair's_order": {"agree": 5, "disagree": 0, "too_close_to_tell": 1}, "mean_difference": 0.0775, "mean_absolute_difference_as_percent_of_the_mean_size": 3.0, "mean_absolute_difference_in_changes_between_members_as_percent_of_their_mean_size": 5.1}}}, {"quantity": "the threshold at 0 K of dissociative ionisation, in eV", "methods_and_checks": ["A threshold is the least energy that an electron has to bring for the parts at rest, with no barrier or resonance calculated, and a negative one means that the step gives out energy. Single points in PySCF, in a triple-zeta basis with diffuse functions (quadruple zeta for CCSD(T)), on ωB97X-D3(BJ) structures, with a shared spin–orbit shift and, unless the value is vertical, zero-point energy. A member may never have been made. Each ion has the lowest form that any start reached. Other isomers weren't searched for, and may lie lower. The check that follows covers only the members that are marked as within it. On 16 measured thresholds of dissociative ionisation (of halomethanes, three hydrides and three carbonyls), ωB97M-V is off by a mean of 0.25 eV (2.1%), which passes the limit of 3% that was set beforehand, as do its trends."], "members": [{"member": "e⁻ + ZnH(SMe) → Zn(SMe)⁺ + H + 2 e⁻ (X = H)", "ωB97M-V": 11.11, "PBE0-D3(BJ)": 10.95, "r²SCAN-D4": 11.15, "B2GP-PLYP-D3(BJ)": 10.95, "CCSD(T)": 11.1}, {"member": "e⁻ + ZnMe(SMe) → Zn(SMe)⁺ + CH3 + 2 e⁻ (X = Me)", "ωB97M-V": 10.89, "PBE0-D3(BJ)": 10.78, "r²SCAN-D4": 10.8, "B2GP-PLYP-D3(BJ)": 10.78, "CCSD(T)": 10.95}, {"member": "e⁻ + ZnEt(SMe) → Zn(SMe)⁺ + C2H5 + 2 e⁻ (X = Et)", "ωB97M-V": 10.6, "PBE0-D3(BJ)": 10.49, "r²SCAN-D4": 10.51, "B2GP-PLYP-D3(BJ)": 10.52, "CCSD(T)": 10.73}, {"member": "e⁻ + Zn(SMe)2 → Zn(SMe)⁺ + SMe + 2 e⁻ (X = SMe, methanethiolato)", "ωB97M-V": 11.05, "PBE0-D3(BJ)": 10.99, "r²SCAN-D4": 11.11, "B2GP-PLYP-D3(BJ)": 11.0, "CCSD(T)": 11.14}], "agreement": {"margin": 0.05, "all methods": {"on_each_member's_sign": {"agree": 4, "disagree": 0}, "on_each_pair's_order": {"agree": 5, "disagree": 0, "too_close_to_tell": 1}}, "PBE0-D3(BJ) against ωB97M-V": {"on_each_member's_sign": {"agree": 4, "disagree": 0}, "on_each_pair's_order": {"agree": 5, "disagree": 0, "too_close_to_tell": 1}, "mean_difference": -0.11, "mean_absolute_difference_as_percent_of_the_mean_size": 1.0, "mean_absolute_difference_in_changes_between_members_as_percent_of_their_mean_size": 17.8}, "r²SCAN-D4 against ωB97M-V": {"on_each_member's_sign": {"agree": 4, "disagree": 0}, "on_each_pair's_order": {"agree": 5, "disagree": 0, "too_close_to_tell": 1}, "mean_difference": -0.02, "mean_absolute_difference_as_percent_of_the_mean_size": 0.6, "mean_absolute_difference_in_changes_between_members_as_percent_of_their_mean_size": 34.3}, "B2GP-PLYP-D3(BJ) against ωB97M-V": {"on_each_member's_sign": {"agree": 4, "disagree": 0}, "on_each_pair's_order": {"agree": 5, "disagree": 0, "too_close_to_tell": 1}, "mean_difference": -0.1, "mean_absolute_difference_as_percent_of_the_mean_size": 0.9, "mean_absolute_difference_in_changes_between_members_as_percent_of_their_mean_size": 21.3}, "CCSD(T) against ωB97M-V": {"on_each_member's_sign": {"agree": 4, "disagree": 0}, "on_each_pair's_order": {"agree": 5, "disagree": 0, "too_close_to_tell": 1}, "mean_difference": 0.0675, "mean_absolute_difference_as_percent_of_the_mean_size": 0.7, "mean_absolute_difference_in_changes_between_members_as_percent_of_their_mean_size": 26.6}}}, {"quantity": "the threshold at 0 K of dissociative attachment, with the electron on what remains, in eV", "methods_and_checks": ["A threshold is the least energy that an electron has to bring for the parts at rest, with no barrier or resonance calculated, and a negative one means that the step gives out energy. Single points in PySCF, in a triple-zeta basis with diffuse functions (quadruple zeta for CCSD(T)), on ωB97X-D3(BJ) structures, with a shared spin–orbit shift and, unless the value is vertical, zero-point energy. A member may never have been made. Each ion has the lowest form that any start reached. Other isomers weren't searched for, and may lie lower. Thresholds of attachment aren't checked against measurements."], "members": [{"member": "e⁻ + ZnH(SMe) → Zn(SMe)⁻ + H (X = H)", "ωB97M-V": 1.67, "PBE0-D3(BJ)": 1.58, "r²SCAN-D4": 1.69, "B2GP-PLYP-D3(BJ)": 1.58, "CCSD(T)": 1.63}, {"member": "e⁻ + ZnMe(SMe) → Zn(SMe)⁻ + CH3 (X = Me)", "ωB97M-V": 1.45, "PBE0-D3(BJ)": 1.41, "r²SCAN-D4": 1.33, "B2GP-PLYP-D3(BJ)": 1.4, "CCSD(T)": 1.48}, {"member": "e⁻ + ZnEt(SMe) → Zn(SMe)⁻ + C2H5 (X = Et)", "ωB97M-V": 1.16, "PBE0-D3(BJ)": 1.12, "r²SCAN-D4": 1.04, "B2GP-PLYP-D3(BJ)": 1.14, "CCSD(T)": 1.26}, {"member": "e⁻ + Zn(SMe)2 → Zn(SMe)⁻ + SMe (X = SMe, methanethiolato)", "ωB97M-V": 1.61, "PBE0-D3(BJ)": 1.62, "r²SCAN-D4": 1.65, "B2GP-PLYP-D3(BJ)": 1.62, "CCSD(T)": 1.67}], "agreement": {"margin": 0.05, "all methods": {"on_each_member's_sign": {"agree": 4, "disagree": 0}, "on_each_pair's_order": {"agree": 5, "disagree": 0, "too_close_to_tell": 1}}, "PBE0-D3(BJ) against ωB97M-V": {"on_each_member's_sign": {"agree": 4, "disagree": 0}, "on_each_pair's_order": {"agree": 5, "disagree": 0, "too_close_to_tell": 1}, "mean_difference": -0.04, "mean_absolute_difference_as_percent_of_the_mean_size": 3.1, "mean_absolute_difference_in_changes_between_members_as_percent_of_their_mean_size": 17.8}, "r²SCAN-D4 against ωB97M-V": {"on_each_member's_sign": {"agree": 4, "disagree": 0}, "on_each_pair's_order": {"agree": 5, "disagree": 0, "too_close_to_tell": 1}, "mean_difference": -0.045, "mean_absolute_difference_as_percent_of_the_mean_size": 5.1, "mean_absolute_difference_in_changes_between_members_as_percent_of_their_mean_size": 36.7}, "B2GP-PLYP-D3(BJ) against ωB97M-V": {"on_each_member's_sign": {"agree": 4, "disagree": 0}, "on_each_pair's_order": {"agree": 5, "disagree": 0, "too_close_to_tell": 1}, "mean_difference": -0.0375, "mean_absolute_difference_as_percent_of_the_mean_size": 2.9, "mean_absolute_difference_in_changes_between_members_as_percent_of_their_mean_size": 19.5}, "CCSD(T) against ωB97M-V": {"on_each_member's_sign": {"agree": 4, "disagree": 0}, "on_each_pair's_order": {"agree": 5, "disagree": 0, "too_close_to_tell": 1}, "mean_difference": 0.0375, "mean_absolute_difference_as_percent_of_the_mean_size": 3.9, "mean_absolute_difference_in_changes_between_members_as_percent_of_their_mean_size": 26.6}}}]}